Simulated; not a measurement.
{"formula": "FeRu2Al3", "space_group": "P4/mmm", "property": "relaxed structure and formation energy", "method": {"name": "r²SCAN", "program": "dft", "known_error": "On magnetic metals in our tests, it missed measured formation enthalpies by 0.08 eV per atom and volumes by 2% on average. Its competing phases and elements may have used any of our builds. Put on one zero, their energies agreed within 0.13 meV per atom in nine of ten, but about one magnetic run in fifty ended in another state."}, "notes": ["A learned potential took the relaxation's first steps, and DFT finished it. No distortion of lower symmetry was looked for, except any that an order of spins or orbitals brings, so the crystal may be unstable against one.", "The hull is built from a list of measured and predicted phases of these elements, in the same method. Most of those were relaxed by a learned potential and then loosely by DFT, which in a few left the potential's cell as it was.", "In our tests the cohesive energies of 22 transition metals missed by 0.4 eV per atom on average, and a compound carries its elements' errors in proportion.", "The states at the Fermi level are averaged over about 0.1 eV.", "A label such as Al1 counts that element's sites, in the structure's order.", "The formation energy is relative to ferromagnetic bcc Fe, hcp Ru and fcc Al.", "Our list of phases has no other structure of this formula, so none was compared.", "r²SCAN puts the magnetic metals Cr, Fe and Co too low in energy beside many of their compounds, so one that has been made can seem unstable, most of all where that element is among its competing phases. In our tests, the formation energies of CoSb, Co₂P, Zr₂Co, HfCo₂, FeGe, FeSi and Cr₃Si lay about 0.1 to 0.2 eV per atom above measured ones, but those of Pt's alloys with Cr or Fe (CrPt₃, FePt, FePt₃ and Fe₃Pt) lay about as far below.", "r²SCAN can give a metal moments that are too large, or that the real one lacks, and can choose the wrong order."], "caution": "Some of these results are doubtful; see the notes after them.", "structure": {"cell": {"a": 3.06, "c": 8.461}, "sites": [["Fe", "1a", 0, 0, 0], ["Ru", "2g", 0, 0, 0.3213], ["Al", "1d", 0.5, 0.5, 0.5], ["Al", "2h", 0.5, 0.5, 0.1682]], "relaxed_in": "r²SCAN", "before_relaxation": {"source": "a calculated one from the Alexandria database", "space_group": "P4/mmm", "cell": {"a": 2.986, "c": 8.84}, "sites": [["Fe", "1a", 0, 0, 0], ["Ru", "2g", 0, 0, 0.3262], ["Al", "1d", 0.5, 0.5, 0.5], ["Al", "2h", 0.5, 0.5, 0.1616]]}}, "values": {"formation_energy_eV_per_atom": -0.577, "energy_above_hull_meV_per_atom": 62, "cohesive_energy_eV_per_atom": 5.25, "band_gap_eV": 0.0, "states_at_fermi_level_per_eV_per_atom": 0.32, "unenhanced_sommerfeld_coefficient_mJ_per_K2_per_mol_of_atoms": 0.76, "density_g_per_cm3": 7.1, "volume_Å3_per_atom": 13.2, "magnetic_order": "antiferromagnetic", "kind_of_order_is_decided_in_this_method": true, "net_moment_μB_per_formula_unit": 0.0, "dimensions_of_bonding": 3, "is_polar": false, "nearest_neighbours_Å": {"Ru–Al": 2.52, "Fe–Al": 2.59}, "neighbours": {"Fe": "8 Al at 2.59 Å, 2 Ru at 2.72 Å and 4 Fe at 3.06 Å", "Ru": "8 Al (4 at 2.52 and 4 at 2.64 Å), 1 Fe at 2.72 Å and 5 Ru (1 at 3.02 and 4 at 3.06 Å)", "Al1": "8 Ru at 2.64 Å and 6 Al (2 at 2.81 and 4 at 3.06 Å)", "Al2": "4 Ru at 2.52 Å, 4 Fe at 2.59 Å and 2 Al at 2.81 and 2.85 Å"}, "lowest_mixture_of_other_formulas": [{"formula": "Ru2Al3", "space_group": "I4/mmm", "share_of_atoms": 0.833, "formation_energy_eV_per_atom": -0.766, "structure_is_from": "the Materials Project"}, {"formula": "Fe", "share_of_atoms": 0.167}], "energy_above_that_mixture_meV_per_atom": 62}, "notes_on_the_results": {"notes": ["In its magnetic order, a distortion strains the crystal by up to 0.5%, which is averaged out in the structure that is given."]}, "run_times": {"relaxation_and_ground_state": ["The learned potential PET-OMat, first guess at the structure, which DFT may not use (6 atoms): 7 s on 4 vCPUs (AMD EPYC).", "r²SCAN single point, 11 runs: from 7 s (6 atoms, 588 k-points, light settings) to 18 s (6 atoms, 1,024 k-points, spin-polarised) on 4 vCPUs (AMD EPYC), summing to 2.2 min.", "r²SCAN single point, 7 runs (spin-polarised): from 8 s (12 atoms, 300 k-points, light settings) to 22 s (24 atoms, 192 k-points, light settings) on 16 vCPUs (AMD EPYC), summing to 88 s.", "r²SCAN relaxation, 5 runs (spin-polarised): from 9 s (6 atoms, 486 k-points, 7 steps) to 18 s (12 atoms, 560 k-points, 4 steps) on 16 vCPUs (AMD EPYC), summing to 65 s.", "r²SCAN relaxation (6 atoms, 432 k-points, 6 steps): 11 s on 4 vCPUs (AMD EPYC).", "r²SCAN single point with band energies (12 atoms, 512 k-points, bands at 254 k-points, spin-polarised): 23 s on 16 vCPUs (AMD EPYC).", "Together these used 57 vCPU-minutes."]}}